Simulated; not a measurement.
{"formula": "BaSrMgS3", "space_group": "Pnma", "property": "lattice thermal conductivity", "of": {"temperature_K": 300}, "method": {"name": "the phonons' Boltzmann equation with three-phonon, four-phonon and isotope scattering, and wave-like tunnelling between branches, on forces from r²SCAN+rVV10", "program": "The DFT code, phono3py 4.13 and FourPhonon 1.3, with our own scripts for the force constants", "known_error": "In our test of r²SCAN near 300 K on 44 crystals that are bonded in three dimensions, it lay typically 13% above single crystals' measured values and 50% above polycrystals', and one in ten was off by a factor of 2."}, "notes": ["Ba and Sr are ordered here on sites with like surroundings, over which a real sample may mix them at random. The conductivity is the ordered model's. Scattering by disorder is left out, so the disordered alloy's may be several times lower, above all where it mixes unlike masses.", "The conductivity is a mean over directions, for the perfect lattice as it is at 0 K, whether or not that survives to this temperature.", "The force constants were fitted to the forces in 58 randomly displaced supercells, with Born charges found by perturbation theory with r²SCAN.", "The strongest bonds set the cubic forces' share, which says little of a loosely held atom.", "The carriers' medians are weighted by the heat that each mode carries, and that of the free path needn't be the product of the other two. These medians follow whichever modes still carry the heat, so more scattering can raise them.", "Branches are counted from the lowest at each wavevector.", "The phonons' mesh has 273 wavevectors, and a listed mode's share of the heat is that of all its equivalent wavevectors together. The modes nearest Γ also stand for the longer waves that the mesh misses, so their shares, and those of the lowest frequencies, depend on the mesh.", "Tunnelling between branches is in the conductivity, and is left out of the shares of the heat and of the medians.", "An element's sites are numbered in the order in which the structure lists them.", "Wavevectors q are in the reciprocal axes of the conventional cell.", "The remaining notes are on the crystal's structure and ground state.", "The gap in r²SCAN+rVV10 is typically 20 to 30% too narrow, by our tests."], "values": {"conductivity_W_per_m_K": 2.3, "conductivity_by_axis_W_per_m_K": {"a": 2.1, "b": 3.1, "c": 1.7}, "isotopically_pure_conductivity_W_per_m_K": 2.3, "conductivity_in_100_nm_grains_W_per_m_K": 1.6, "conductivity_by_axis_within_one_100_nm_grain_W_per_m_K": {"a": 1.4, "b": 2.4, "c": 1.1}, "frequency_below_which_heat_is_carried_in_100_nm_grains_cm-1": {"50%": 53, "90%": 181}, "percent_of_heat_by_the_lowest_three_branches_in_100_nm_grains": 44, "lattice_thermal_diffusivity_mm2_per_s": 1.6, "isochoric_heat_capacity_MJ_per_m3_K": 1.48, "heat_carriers": {"median_free_path_nm": 32, "median_speed_km_per_s": 2.4, "median_lifetime_ps": 13, "percent_of_heat_capacity_that_carries_half_the_heat": 0.79}, "frequency_below_which_heat_is_carried_cm-1": {"50%": 41, "90%": 148}, "percent_of_heat_by_frequency_cm-1": {"0 to 25": 15, "25 to 50": 46, "50 to 75": 16, "75 to 100": 7, "100 to 125": 4, "125 to 150": 2, "150 to 175": 2, "175 to 200": 3, "200 to 225": 1, "over 225": 4}, "percent_of_heat_by_branch": {"1": 16, "2": 21, "3": 17, "4": 6, "5": 12, "6": 2, "7 to 72": 25}, "modes_that_carry_the_most_heat": [{"branch": 3, "at": "q = (0, 1/13, 0)", "equivalent_wavevectors": 2, "frequency_cm-1": 30, "speed_km_per_s": 4.7, "lifetime_ps": 43, "percent_of_heat": 4.2}, {"branch": 3, "at": "q = (1/7, 0, 0)", "equivalent_wavevectors": 2, "frequency_cm-1": 26, "speed_km_per_s": 4.7, "lifetime_ps": 44, "percent_of_heat": 3.5}, {"branch": 5, "at": "q = (1/7, 0, 1/3)", "equivalent_wavevectors": 4, "frequency_cm-1": 41, "speed_km_per_s": 4.5, "lifetime_ps": 22, "percent_of_heat": 3.4}, {"branch": 1, "at": "q = (1/7, 1/13, 0)", "equivalent_wavevectors": 4, "frequency_cm-1": 22, "speed_km_per_s": 2.6, "lifetime_ps": 61, "percent_of_heat": 2.9}, {"branch": 5, "at": "q = (1/7, 1/13, 1/3)", "equivalent_wavevectors": 8, "frequency_cm-1": 49, "speed_km_per_s": 4.0, "lifetime_ps": 13, "percent_of_heat": 2.9}, {"branch": 2, "at": "q = (1/7, 1/13, 1/3)", "equivalent_wavevectors": 8, "frequency_cm-1": 30, "speed_km_per_s": 2.6, "lifetime_ps": 27, "percent_of_heat": 2.5}, {"branch": 5, "at": "q = (0, 1/13, 1/3)", "equivalent_wavevectors": 4, "frequency_cm-1": 41, "speed_km_per_s": 4.4, "lifetime_ps": 16, "percent_of_heat": 2.3}, {"branch": 2, "at": "q = (1/7, 0, 0)", "equivalent_wavevectors": 2, "frequency_cm-1": 15, "speed_km_per_s": 2.8, "lifetime_ps": 80, "percent_of_heat": 2.3}], "heat_capacity_weighted_anharmonic_linewidth_percent_of_frequency": 1.9, "cubic_forces_at_classical_thermal_displacements_percent_of_harmonic": 18, "four_phonon_percent_of_heat_carrying_phonons_scattering": 6, "tunnelling_percent_of_conductivity": 8}, "structure": {"cell": {"a": 8.731, "b": 4.16, "c": 17.116}, "sites": [["Ba", "4c", 0.2297, 0.25, 0.0439], ["Sr", "4c", 0.0802, 0.25, 0.7814], ["Mg", "4c", 0.1229, 0.25, 0.367], ["S", "4c", 0.0122, 0.25, 0.6005], ["S", "4c", 0.179, 0.25, 0.2287], ["S", "4c", 0.3771, 0.25, 0.4205]], "relaxed_in": "r²SCAN+rVV10", "starting_structure": "a calculated one from the Open Quantum Materials Database"}, "ground_state": {"method": "r²SCAN+rVV10", "program": "dft", "energy_above_hull_meV_per_atom": 32, "magnetic_order": "none"}, "notes_on_the_results": {"notes": ["The conductivity would be 6% higher without four-phonon scattering, and unchanged in the relaxation-time approximation.", "Our own correction for the longest sound waves, which phono3py's mesh samples poorly, gives 14% of the conductivity.", "The grains' walls are taken to scatter every phonon. The conductivity in grains includes 0.17 W/(m K) of tunnelling, which was calculated again with the walls' scattering added to the modes' widths. The values by axis within one grain include tunnelling.", "Tunnelling isn't calculated again for the mean values without four-phonon scattering and with one isotope of each element, but is held at 0.17 W/(m K).", "By the fitted force constants, the lowest optical mode at Γ is 43 cm⁻¹, moving the atoms mostly along b, with 75% of its kinetic energy on Ba and 20% on S (14% on S3); and the lowest mode of the waves that double the cell, at q = (0, 0, 1/2), is 25 cm⁻¹, moving the atoms mostly along b, with 44% of its kinetic energy on Ba, 26% on S and 23% on Sr. Under 40 cm⁻¹ the fit can be off by tens of cm⁻¹, and can hide a weak instability. A mode can be low because its atoms are heavy, so these shares needn't show which atom is held most loosely.", "A separate calculation of its harmonic spectrum, by frozen waves, found no imaginary mode at its own wavevectors."]}, "run_times": {"this_property": ["Drawing of randomly displaced supercells: 1 s on 4 vCPUs (AMD EPYC).", "r²SCAN+rVV10 single point, 62 runs: from 9 s (96 atoms, 2 k-points) to 95 s (120 atoms, 12 k-points) on 16 vCPUs (AMD EPYC), summing to 24 min.", "r²SCAN DFPT permittivity and Born charges with their ground state (24 atoms, 30 k-points, further k-points of its own for the field's response): 30 s on 16 vCPUs (AMD EPYC).", "phono3py and FourPhonon, phonon Boltzmann transport with three-phonon scattering and randomly sampled four-phonon processes, after a fit of force constants to given forces (24 atoms, 273 three-phonon q-points): 4.5 min on 16 vCPUs (Intel Xeon).", "Together these used 7.7 vCPU-hours."]}}